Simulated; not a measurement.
{"formula": "BaInSb", "space_group": "Cm", "property": "refractive index and optical absorption", "method": {"name": "r²SCAN+rVV10 by independent particles, moved to HSE06's gap, without excitons, local fields, phonons or spin–orbit coupling", "program": "dft", "known_error": "In our tests on 54 crystals with direct gaps over 1.2 eV, it missed the refractive index measured below the gap by 3% on average, while Abbe numbers were about a quarter too high, and absorption near the edge was often only half the measured."}, "notes": ["If p, d or f levels of Sb form a band edge, spin–orbit coupling mixes them, which can brighten a weak or forbidden transition, though not one that parity forbids.", "Coordinates of k are in the reciprocal axes of the conventional cell."], "caution": "Some of these results are doubtful; see the notes after them.", "values": {"refractive_index_at_long_wavelengths": 4.45, "electronic_permittivity": 19.8, "refractive_index_at_589_nm": 4.0, "refractive_index_at_589_nm_by_polarisation": {"along c": 3.49, "along b": 4.35, "perpendicular to the bc plane": 4.31}, "birefringence_at_long_wavelengths": 1.173, "birefringence_at_589_nm": 0.859, "abbe_number": null, "onset_of_direct_absorption_at_1_per_μm_eV": 0.94, "onset_above_band_gap_eV": 0.41, "onset_of_direct_absorption_at_10_per_μm_eV": 1.09, "direct_absorption_at_589_nm_per_μm": 47, "efficiency_of_an_ideal_solar_cell_0.5_μm_thick_by_direct_absorption_percent": 12.5}, "structure": {"cell": {"a": 12.721, "b": 4.931, "c": 7.02, "beta": 108.34}, "sites": [["Ba", "2a", 0, 0, 0], ["Ba", "2a", 0.3688, 0, 0.4315], ["In", "2a", 0.0908, 0, 0.5456], ["In", "2a", 0.6595, 0, 0.8847], ["Sb", "2a", 0.2945, 0, 0.8957], ["Sb", "2a", 0.6571, 0, 0.3371]], "relaxed_in": "r²SCAN+rVV10", "starting_structure": "a calculated one from the Alexandria database"}, "ground_state": {"method": "r²SCAN+rVV10", "program": "dft", "energy_above_hull_meV_per_atom": 61, "magnetic_order": "none"}, "notes_on_the_results": {"notes": ["Every transition is moved up by 0.14 eV, which makes the least direct gap 0.92 eV, as in HSE06. The band gap in HSE06 is 0.53 eV, and without phonons nothing is absorbed between the two.", "The transition across r²SCAN+rVV10's least direct gap, at a point near k = (0.77, 0, −0.24), is weak: its Kane energy 2|p|²/m is 0.26 eV, as a mean over polarisations. The first transition at that point whose mean Kane energy is 1 eV or more lies 0.95 eV higher.", "The polarisations' onsets lie close together: their spread, from where one reaches 1 per μm to where all do, is 0.05 eV.", "Up to 8 eV, the mean ε₂, smoothed by 0.1 eV, has a peak of 24 at 1.4 eV.", "Light of 589 nm lies above the direct gap, so the index there is the real part of a complex one, which we haven't tested and which can change fast with the wavelength. The mean index doesn't rise from 656 nm to 486, where it is 3.83 and 3.45, so it has no Abbe number.", "Sunlight (AM1.5G) offers 65.6 mA/cm² above the band gap of 0.53 eV, of which a film 500 nm thick on a mirror, with no reflection at its front, absorbs 51.1 by direct transitions. With only the radiative loss of a perfect absorber with that gap, a film's efficiency would be 12.5%.", "Spin–orbit coupling, which is left out, narrows the least direct gap by 0.09 eV, and may move the onsets by as much.", "The onsets share the error of HSE06's gap. In our tests on 27 semiconductors to which it gave under 1 eV, HSE06 missed the measured gap by 0.2 eV on average.", "The remaining notes are on the crystal's structure and ground state.", "Another structure of this formula, one from Alexandria in space group Pnma, lies 61 meV per atom below the crystal.", "In r²SCAN+rVV10, a gap as narrow as this crystal's is often half the real one, or less."]}, "run_times": {"this_property": ["HSE06 single point with band energies (6 atoms, 100 k-points, bands at 8 k-points): 48 s on 16 vCPUs (Intel Xeon).", "r²SCAN+rVV10 single point with independent-particle optics (6 atoms, 200 k-points, 100-point k-mesh for the optics, 85 bands, k·p interpolation between the k-points): 2.4 min on 4 vCPUs (Intel Xeon).", "r²SCAN+rVV10 single point with independent-particle optics (6 atoms, 200 k-points, 1 k-point for the optics, 21 empty bands): 78 s on 4 vCPUs (Intel Xeon).", "Together these used 27 vCPU-minutes."]}}